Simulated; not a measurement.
{"formula": "Cu4CdZnSn2S8", "space_group": "P-42m", "property": "point defect", "of": {"defect": "Zn vacancy"}, "method": {"name": "HSE06 supercell at one k-point, with the atoms held where r²SCAN left them after a search in PBEsol, and corrected for its size", "program": "VASP 6.6.1, with our DFT code for the band gap and the permittivities, and pydefect 0.10.1 for the correction"}, "notes": ["Charges from +2 to −2 were calculated, in a supercell of 64 atoms whose images lie 11.0 Å apart. There, at one mean-value k-point, away from Γ, VASP relaxed 15 defect structures with PBEsol, and then, with r²SCAN, the best at each charge that the defect held. A relaxation stops, often at its first step in the second functional, once it is predicted to gain under 4 meV more in the first or 8 meV in the second, and that gain is counted. One that runs out of steps may have up to 50 meV left. The size correction (after Kumagai and Oba) uses a static permittivity of 11.0 to 11.5 by axis, from our DFT code's perturbation theory with r²SCAN. That functional gives this crystal a direct gap of only 0.31 eV, so the permittivity is a rough one, from a coarse k-mesh that avoids the points of high symmetry.", "At a charge of 0 or above, the vacancy's holes can bond the anions around it in many ways. So further starting structures brought those anions together, or moved one towards the empty site. The most promising new structures, if any, were also relaxed in r²SCAN, and count where it finds them clearly lower. A still lower one isn't ruled out.", "The remaining notes are on the crystal's structure and ground state.", "r²SCAN puts Cu's and Ag's filled d levels too high, so such a compound's gap is typically 0.6 to 1.1 eV too narrow, and can close."], "caution": "Some of these results are doubtful; see the notes after them.", "values": {"host_band_gap_eV": 1.14, "stable_charges": null, "transition_levels": [{"charges": "0/-1", "above_valence_band_eV": null, "below_conduction_band_eV": null}, {"charges": "-1/-2", "above_valence_band_eV": null, "below_conduction_band_eV": null}]}, "structure": {"cell": {"a": 5.488, "c": 10.894}, "sites": [["Cu", "4m", 0, 0.5, 0.256], ["Cd", "1a", 0, 0, 0], ["Zn", "1b", 0.5, 0.5, 0.5], ["Sn", "1c", 0, 0, 0.5], ["Sn", "1d", 0.5, 0.5, 0], ["S", "4n", 0.2569, 0.2569, 0.142], ["S", "4n", 0.2558, 0.2558, 0.6303]], "relaxed_in": "r²SCAN", "starting_structure": "a calculated one from the Materials Project"}, "ground_state": {"method": "r²SCAN", "program": "our DFT code", "energy_above_hull_meV_per_atom": 10, "magnetic_order": "none"}, "notes_on_the_results": {"notes": ["VASP then ran HSE06 on three of the defect's structures and on the perfect cell, with the atoms held. Those are the states that were stable in r²SCAN or might become so, and the hybrid hasn't tested any other charge. The valence-band top is the perfect cell's highest level, moved by r²SCAN's step from its k-point to the true top, and the gap of 1.1 eV is HSE06's by our DFT code. These values leave out spin–orbit coupling, which narrows the ground state's gap by 0.02 eV.", "As the Fermi level rises through the gap, the defect's charge seems to go from 0 to −1, then −2. (0/−1) isn't settled: at a charge of 0, a further hole may well be held like the one before it, but this method can't show by how much. (−1/−2) isn't settled: at a charge of −1, no state was found that holds its hole, but with a calculated band mass of 0.61 free-electron masses that would be bound too tightly for a hydrogen-like model. It isn't known whether the defect can turn positive.", "Counting from the valence-band top, the study from r²SCAN's energies, in the same gap, has (0/−1) not settled; (−1/−2) not settled. Not all of that study's levels are settled.", "At a charge of −2, its 4 nearest S (at first 2.37 Å away) move by under 0.05 Å on average.", "In HSE06 some of the charge is in a band at a charge of −1, so that state is left out.", "These further numbers aren't settled. A state at a charge of −1 isn't counted, since some of the charge is in a band. If it is counted, then by HSE06's own states, at 0, −1 and −2, (0/−1) lies 0.23 eV inside the valence band, and (−1/−2) lies 0.47 eV above the valence-band top. The energy of so spread a hole depends on the cell. At its one k-point, the perfect crystal's highest filled level lies 0.11 eV below the valence-band top, and the hole gains up to 0.10 eV by exchange with itself."], "on_the_method": {"known_error": "This sort of defect wasn't checked systematically, but donors' levels deeper than 0.1 eV were 0.3 eV from measured ones on average, and anion vacancies' 0.5 eV."}}, "run_times": {"this_property": ["Our DFT code, r²SCAN single point (16 atoms, 36 k-points): 11 s on 4 vCPUs (Intel Xeon).", "Our DFT code, HSE06 single point with band energies (16 atoms, 75 k-points, bands at 4 k-points): 4.2 min on 16 vCPUs (Intel Xeon).", "Our DFT code, r²SCAN single point with band energies (16 atoms, 64 k-points, bands at 4 k-points): 12 s on 4 vCPUs (Intel Xeon).", "Our DFT code, r²SCAN DFPT permittivity and Born charges with their ground state (16 atoms, 32 k-points): 3.0 min on 16 vCPUs (Intel Xeon).", "Our DFT code, r²SCAN DFPT Γ-point phonons with their ground state (16 atoms, 32 k-points): 17 min on 16 vCPUs (Intel Xeon).", "pydefect, finite-size charge corrections, 13 runs: 2 to 4 s each on 4 vCPUs (AMD EPYC), summing to 38 s.", "Its runs, timed or not, include those on the perfect crystal, and the semilocal search for the defect's structures."]}}